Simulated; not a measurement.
{"formula": "Cu2Ga2Te3S", "space_group": "C2", "property": "band gap", "method": {"name": "HSE06, without phonons or spin–orbit coupling, but for the values that name the coupling", "program": "dft", "known_error": "In our tests on 80 compounds of Cu or Ag, HSE06 missed the measured gap by 0.35 eV on average, and was usually too narrow."}, "notes": ["The change that spin–orbit coupling makes to the gap is from HSE06 made self-consistent with it."], "structure": {"cell": {"a": 12.885, "b": 5.837, "c": 5.816, "beta": 116.17}, "sites": [["Cu", "4c", 0.113, 0, 0.8357], ["Ga", "4c", 0.1194, 0.4545, 0.3866], ["Te", "2a", 0, 0.7312, 0], ["Te", "4c", 0.2495, 0.7221, 0.7656], ["S", "2b", 0, 0.2252, 0.5]], "relaxed_in": "r²SCAN+rVV10", "starting_structure": "a calculated one, made by putting other elements into a structure from the Materials Project or the Crystallography Open Database and relaxing it with the learned potential PET-OMat"}, "values": {"band_gap_eV": 1.48, "gap_type": "direct", "valence_top_at": "Γ", "conduction_bottom_at": "Γ", "least_direct_gap_eV": 1.48, "band_gap_with_spin_orbit_eV": 1.32, "least_direct_gap_with_spin_orbit_eV": 1.32}, "ground_state": {"method": "r²SCAN+rVV10", "program": "dft", "energy_above_hull_meV_per_atom": 29, "band_gap_eV": 0.81, "band_gap_with_spin_orbit_eV": 0.72, "magnetic_order": "none"}, "run_times": {"this_property": ["HSE06 single point with band energies (8 atoms, 75 k-points, bands at 2 k-points): 30 s on 16 vCPUs (AMD EPYC).", "HSE06 single point (8 atoms, 16 k-points): 8 s on 16 vCPUs (AMD EPYC).", "HSE06+SOC single point (8 atoms, 16 k-points): 37 s on 16 vCPUs (AMD EPYC).", "Together these used 20 vCPU-minutes."]}}